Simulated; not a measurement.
{"step": "SiHCH3* → SiCH3* + H*", "face": "tetragonal MoSi₂(112)", "about": "Part of a network of reactions for the thermal atomic layer deposition of MoSi2 on itself. The slab was cut from the crystal at rev-vdW-DF2's lattice (a = 3.215, c = 7.867 Å), and is 8.3 Å thick, with its lowest 57% of atoms held and Si outermost. In rev-vdW-DF2 it had the lowest surface energy of 19 endings of 9 low-index faces that aren't polar, each in its smallest cell, at chemical potentials midway between those of the film's equilibria with its two neighbouring solids. In rev-vdW-DF2's tests of this slab with Cl, CO and an adatom, a finer k-mesh than the energies' moved an energy of adsorption by up to 0.02 eV (1.8%), a wider cell (where the site was the same) by 0.03 eV (2.3%), and more held layers by 0.09 eV (7.4%), where the percentages are of those energies' mean size. Its outer atoms shift off their symmetric places, in patterns that lie within 0.02 eV a cell of one another. The film is taken to be this form of the crystal, though it may grow in another, or be amorphous.", "method": "Plane-wave PAW DFT in our DFT code. rev-vdW-DF2 made the structures and vibrations, from starts that learned potentials proposed, and r²SCAN+rVV10, optB88-vdW and RPBE are single points on those structures. optB88-vdW is close kin to rev-vdW-DF2, so their agreement shows little, and RPBE has no dispersion, so it binds large fragments too weakly. A star marks what is adsorbed. Each fragment is alone in its cell on a clean face, where a film that grows is crowded and rough. Energies are electronic, with no zero-point energy unless they say so. The slab is Mo24Si60, with its lowest 48 atoms held, in a cell of 1.24 nm² by 25 Å, with a dipole correction. Its k-mesh is 2×2 shifted for structures and 3×3 for energies, which are extrapolated from a Gaussian smearing of 0.2 eV. Each energy had a search for lower electronic states. rev-vdW-DF2's also tested for a magnet, and the other methods have spin only where it found one. Wavenumbers are with the slab held still, so by the reduced mass the stretch of a bond to one of its atoms is too low, by up to about half where that atom is much the lighter. Reactants and products are each at their lowest found, and apart, from runs that aren't among those timed here. Atoms count as bonded within 1.22 times the sum of their covalent radii plus 0.1 Å, and hollows of different stacking aren't told apart.", "search": "The learned potential PET-MAD began 18 scans and 40 guesses with the bonds half made, and refined the lowest, which it also tried at 24 other places. Another learned potential climbed from 32 copies of the lowest tops. DFT tried 4 of the lowest paths, and a lower one may exist. Moves between sites and conformers are taken to be faster than the step. One calculator jumped between all these structures, which is the likely cause of any warning on its trajectory's energy.", "known_errors": ["Against 15 barriers of small molecules on Ru, Rh, Ir and NiAl, derived from measurements (three are those of functionals that match molecular beams, one of them RPBE), the mean absolute error was 0.41 eV (46% of the mean size) in rev-vdW-DF2, 0.50 (55%) in r²SCAN+rVV10, 0.35 (39%) in optB88-vdW and 0.16 (18%) in RPBE. On average rev-vdW-DF2 put the 7 from the gas 0.56 eV (77%) too low, the 5 splittings on the surface 0.29 eV (31%) too low and the 3 recombinations 0.28 eV (22%) too high. In rev-vdW-DF2, 29 differences between them of over 0.2 eV (0.87 on average) were 58% off, and 86% had the right sign. So rev-vdW-DF2 missed our pass mark (0.2 eV and 25%, with differences under 50% off and 85% right in sign). RPBE met it. Trends between faces are barely tested. No measured case had a halogen, a precursor or a large ligand, or was on Mo or a silicide.", "A random 162 steps were searched again on PET-MAD alone, about three times as hard and from another seed. In rev-vdW-DF2 its top was over 0.1 eV lower (about 14% of a typical barrier) in 24, and that much higher in 11. Only 10 of the lower ones were converged saddles that lead to the products, and those were at most 0.5 eV lower.", "As a test of the program alone, VASP made r²SCAN+rVV10 single points on the same structures for 1099 steps of smaller fragments without spin. Its barriers differed from our DFT code's by a mean 0.004 eV (0.6% of their mean size), and by at most 0.03."], "outcome": "The top is a saddle that was converged on DFT's forces, with a negative curvature along its mode. DFT relaxations from its two sides gave the structures before and after it. Those could stop at 0.05 eV/Å, so either may be a shelf and no true minimum.", "top_above_the_reactants_eV": {"rev-vdW-DF2": 0.63, "r²SCAN+rVV10": 0.66, "optB88-vdW": 0.65, "RPBE": 0.59, "range": "0.07 eV, 11% of their mean size (0.03 eV without RPBE)"}, "reaction_energy_eV": {"rev-vdW-DF2": -0.26, "r²SCAN+rVV10": -0.34, "optB88-vdW": -0.17, "RPBE": -0.31, "range": "0.17 eV, 63% of their mean size (0.17 eV without RPBE)", "signs": "agree"}, "rates": {"about": "By transition-state theory, at kT/h over the highest in free energy of the top and the two sides, with no tunnelling, diffusion or count of equivalent paths. Where two fragments meet, a constant is per site, and is to be multiplied by both coverages. The adsorbate's atoms vibrate harmonically on a rigid slab, with imaginary modes and those under 50 cm⁻¹ raised to that, which understates the entropy of what is loosely bound.", "°C": [200, 300, 400], "forward": {"rev-vdW-DF2_zero_point_change_to_the_top_eV": -0.05, "rev-vdW-DF2_prefactor_over_the_top_at_300_°C_per_s": "5.6e+12", "log10_rate_constant_per_s": {"rev-vdW-DF2": [6.6, 7.7, 8.5], "r²SCAN+rVV10": [6.2, 7.4, 8.2], "optB88-vdW": [6.3, 7.4, 8.3], "RPBE": [7.0, 8.0, 8.8], "range": [0.8, 0.6, 0.6], "range_without_RPBE": [0.4, 0.3, 0.3]}}, "backward": {"rev-vdW-DF2_zero_point_change_to_the_top_eV": -0.03, "rev-vdW-DF2_prefactor_over_the_top_at_300_°C_per_s": "7.0e+12", "log10_rate_constant_per_s": {"rev-vdW-DF2": [3.7, 5.4, 6.5], "r²SCAN+rVV10": [2.5, 4.3, 5.6], "optB88-vdW": [4.4, 5.9, 7.0], "RPBE": [3.7, 5.3, 6.4], "range": [1.9, 1.6, 1.4], "range_without_RPBE": [1.9, 1.6, 1.4]}}}, "in_rev-vdW-DF2": {"apart": {"SiHCH3*": "Si to 1 Mo and 1 Si", "SiCH3*": "Si to 1 Mo and 4 Si", "H*": "H to 1 Si"}, "along_the_path": {"before": {"eV_against_the_top_on_the_structures_mesh": -0.15, "parting_Si5–H6_Å": 1.64, "bonded": "Si to 1 Mo and 2 Si; H to 1 Si"}, "top": {"eV_against_the_top_on_the_structures_mesh": 0.0, "parting_Si5–H6_Å": 2.39, "bonded": "Si to 1 Mo and 2 Si; H to 1 Si"}, "after": {"eV_against_the_top_on_the_structures_mesh": -0.52, "parting_Si5–H6_Å": 3.3, "bonded": "Si to 1 Mo and 2 Si; H to 1 Si"}}, "at_the_top": {"bonds_to_the_slab_Å": {"Si5–Si(s)": [2.27, 2.54], "Si5–Mo(s)": [2.41], "H6–Si(s)": [1.54]}, "own_bonds_Å": {"C1–H2": 1.1, "C1–H3": 1.1, "C1–H4": 1.1, "C1–Si5": 1.87}, "bader_charge_e": -0.45, "bader_charges_e": {"C1": -0.72, "H2": 0.04, "H3": 0.04, "H4": 0.04, "Si5": 0.77, "H6": -0.6}, "work_function_eV": {"clean": 4.58, "with_it": 4.11}, "d_band_centre_of_the_bonded_atoms_when_clean_eV": -0.28, "largest_move_of_a_slab_atom_Å": 0.57, "wavenumbers_cm-1": "128i 93 127 134 174 267 295 561 707 739 754 1217 1390 1396 1873 2939 3020 3036", "structure_Å": "C1 0.00 0.00 2.84; H2 0.53 -0.84 3.32; H3 0.25 0.94 3.36; H4 -1.08 -0.17 2.94; Si5 0.43 0.09 1.02; H6 2.69 0.35 1.73; Mo(s) 0.74 -1.02 -1.09; Si(s) -0.26 1.72 -0.39; Si(s) 2.82 0.39 0.20"}}, "doubts": ["Some of these results are doubtful; see the notes after them."], "notes_on_the_results": {"doubts": ["SiCH3* moves distant atoms of the slab by up to 0.42 Å, so its energy may include a change of the face itself."]}, "run_times": ["a search for a fragment's poses with the learned potential PET-MAD (90 atoms): 225 s on 16 vCPUs (AMD EPYC).", "a search for a step's saddles with the learned potential PET-MAD (90 atoms): 1,178 s on 16 vCPUs (AMD EPYC).", "rev-vdW-DF2 search for a saddle and its ends in our DFT code, with the learned potential PET-MAD choosing the steps, 2 runs (90 atoms): 364 to 1,075 s each on 16 vCPUs (AMD EPYC).", "rev-vdW-DF2 relaxation of a slab in our DFT code (84 atoms): 23 s on 16 vCPUs (AMD EPYC).", "rev-vdW-DF2 single point on a slab in our DFT code, with a search for lower electronic states, 3 runs (84 to 90 atoms): 16 to 311 s each on 16 vCPUs (AMD EPYC).", "r²SCAN+rVV10 single point on a slab in our DFT code, with a search for lower electronic states, 2 runs (84 to 90 atoms): 92 to 166 s each on 16 vCPUs (AMD EPYC).", "optB88-vdW single point on a slab in our DFT code, with a search for lower electronic states, 2 runs (84 to 90 atoms): 29 to 47 s each on 16 vCPUs (AMD EPYC).", "RPBE single point on a slab in our DFT code, with a search for lower electronic states, 2 runs (84 to 90 atoms): 41 to 48 s each on 16 vCPUs (AMD EPYC).", "searches for saddles and their ends with a learned potential, and not DFT (90 atoms): 14 s on one shared H100.", "rev-vdW-DF2 force constants of an adsorbate by finite differences in our DFT code (90 atoms): 588 s on 16 vCPUs (AMD EPYC)."]}